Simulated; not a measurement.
{"formula": "Ba2Mn(BO3)2", "space_group": "R-3m", "property": "lattice thermal conductivity", "of": {"temperature_K": 600}, "method": {"name": "the phonons' Boltzmann equation with three-phonon, four-phonon and isotope scattering but none by spins, and wave-like tunnelling between branches, on forces from r²SCAN+U", "program": "The DFT code, phono3py 4.13 and FourPhonon 1.3, with our own scripts for the force constants", "known_error": "In our tests near 300 K, some in PBEsol, crystals that were too anharmonic for this method or had imaginary modes came out at 0.3 to 4 times the measured value."}, "notes": ["The crystal is taken as perfectly ordered, and any mixing of its elements on one kind of site, as in a solid solution, would usually lower the conductivity, and greatly if their masses differ widely.", "Wavevectors q are in the reciprocal axes of the conventional cell.", "The remaining notes are on the crystal's structure and ground state.", "In our tests on oxides of divalent Mn or Ni, the gap in r²SCAN with a U was mostly too narrow, by up to 1.8 eV.", "r²SCAN+U can choose the wrong magnetic order, or give one to a crystal that really has none."], "caution": "Some of these results are doubtful; see the notes after them.", "values": {"conductivity_W_per_m_K": null}, "structure": {"cell": {"a": 5.419, "c": 16.797}, "sites": [["Ba", "6c", 0, 0, 0.2235], ["Mn", "3a", 0, 0, 0], ["B", "6c", 0, 0, 0.4133], ["O", "18h", 0.1476, 0.8524, 0.5871]], "relaxed_in": "r²SCAN+U (U = 1.7 eV on Mn)", "starting_structure": "a calculated one from the Open Quantum Materials Database"}, "ground_state": {"method": "r²SCAN+U", "program": "dft", "energy_above_hull_meV_per_atom": 0, "magnetic_order": "antiferromagnetic"}, "notes_on_the_results": {"notes": ["The conductivity isn't settled, since at 600 K the calculated widths of its phonons are on average 12.9% of their frequencies, and we trust this perturbation theory only up to 8%. The fitted force constants give no imaginary phonon.", "The solution itself came to 1.01 W/(m K), as a mean over directions. That and the figures below may be far off, and count as no values. In our tests, crystals that were too anharmonic mostly came out at 0.4 to 0.9 times their measured conductivities, but CuI at 4 times. The force constants were fitted to the forces in 46 randomly displaced supercells, with Born charges found by perturbation theory with PBEsol+U, on the crystal as relaxed in that, with a U of 3.9 eV on Mn.", "By direction, the solution came to 1.18 W/(m K) in the plane of a and b, and 0.66 along c.", "The forces are those of the antiferromagnetic state that was calculated, at 0 K. Its spins then have less symmetry than the crystal, so the fit averages the force constants over their domains, and misses the harmonic forces by 0.7%. Heat that the spins carry is left out, and so is their scattering of phonons. That scattering would lower the lattice's part, above all where the spins are disordered. In our test at 300 K, MnF₂, MnO and MnTe, and NiO and Fe₂O₃ with a U, came out at 0.7 to 1.4 times their measured conductivities, but Cr₂O₃ at 3.4 times.", "The heat capacity is 2.81 MJ/(m³ K). In displacements as large as classical thermal motion's, the cubic forces are 20% of the harmonic ones. The strongest bonds set that figure, which says little of a loosely held atom. Over all the modes, most of which carry little heat, the phonons' widths are on average 12.9% of their frequencies. Four-phonon collisions make 31% of the scattering of those that carry the heat.", "Half of the heat is carried by phonons below 100 cm⁻¹, and nine tenths below 572, in a spectrum that reaches 1317 and whose widest gap runs from 928 to 1179. Half is carried by free paths of over 0.81 nm, in modes that hold 6.3% of the heat capacity. Half is carried by phonons that are faster than 2.1 km/s, and half by those that live longer than 0.38 ps. These medians follow whichever modes still carry the heat, so more scattering can raise them.", "By frequency, in steps of 100 cm⁻¹ from zero, the shares of the heat are 49, 26, 12, 1, 0 and 6%, with 5% above 600. By branch, counted from the lowest at each wavevector, the first 6 carry 17, 11, 11, 4, 9 and 9%, and the other 27 together 38%.", "These are the 8 modes with the largest shares of the heat on this mesh of 729 wavevectors, each with its number of equivalent wavevectors, its frequency, speed and lifetime, and their joint share: branch 3 at q = (0, 0, 1/3), ×2, 29 cm⁻¹, 4.2 km/s, 5.2 ps, 2.7%; branch 1 at q = (1/9, 0, 1/3), ×6, 4 cm⁻¹, 5.5 km/s, 0.43 ps, 2.1%; branch 3 at q = (1/9, 0, 1/3), ×6, 55 cm⁻¹, 5.4 km/s, 0.74 ps, 1.8%; branch 1 at q = (0, 1/9, 2/3), ×6, 39 cm⁻¹, 2.8 km/s, 2.4 ps, 1.1%; branch 2 at q = (1/9, 1/9, 2/3), ×12, 47 cm⁻¹, 2.8 km/s, 0.83 ps, 0.8%; branch 6 at q = (1/9, 1/9, 1/3), ×12, 94 cm⁻¹, 3.9 km/s, 0.38 ps, 0.8%; branch 1 at q = (1/9, 0, 0), ×6, 10 cm⁻¹, 2.5 km/s, 1.1 ps, 0.8%; branch 2 at q = (1/9, 1/9, 1/3), ×12, 40 cm⁻¹, 4.3 km/s, 0.25 ps, 0.8%. The modes nearest Γ also stand for the longer waves that the mesh misses, so their shares, and those of the lowest frequencies, depend on the mesh. The four-phonon rates are sampled at random, so the lifetime and share of a mode that is scattered mostly that way can be far off.", "It would be 34% higher without four-phonon scattering, 1% higher with one isotope of each element, and 5% lower by relaxation times, which treat every collision as resisting the flow. Tunnelling between modes gives 53% of it, or 0.54 W/(m K), which is left out of the shares of the heat above. Our own correction for the longest sound waves, which phono3py's mesh samples poorly, gives 2% of the conductivity. In grains of 100 nm, whose walls scatter every phonon, it is 1.00 W/(m K), or 99% as much. That includes 0.54 W/(m K) of tunnelling, which was calculated again with the walls' scattering added to the modes' widths. Of the heat in those grains, tunnelling aside, half is carried below 101 cm⁻¹ and nine tenths below 574, and the lowest three branches carry 38%. With tunnelling, the conductivity within such a grain is 1.18 W/(m K) along a, 1.18 along b and 0.65 along c. Tunnelling isn't calculated again for the mean values without four-phonon scattering and with one isotope of each element, but is held at 0.54 W/(m K).", "By the fitted force constants, the lowest optical mode at Γ is 47 cm⁻¹, with 55% of its kinetic energy on O and 40% on Ba; and the lowest mode of the waves that double the cell, at q = (0, 0, 3/2), is 42 cm⁻¹, moving the atoms mostly perpendicular to c, with 69% of its kinetic energy on Ba and 27% on O. A mode can be low because its atoms are heavy, so these shares needn't show which atom is held most loosely.", "At 600 K its phonons are strongly damped. Heat then also shifts their frequencies, which is left out, and can change the value by a third or more.", "A separate calculation of its harmonic spectrum, by frozen waves, found no imaginary mode at its own wavevectors."]}, "run_times": {"this_property": ["Drawing of randomly displaced supercells: 2 s on 4 vCPUs (AMD EPYC).", "r²SCAN+U single point, 52 runs (spin-polarised): from 13 s (66 atoms, 4 k-points) to 57 s (110 atoms, 6 k-points) on 16 vCPUs, summing to 25 min.", "PBEsol+U single point (22 atoms, 36 k-points, spin-polarised): 8 s on 4 vCPUs (AMD EPYC).", "PBEsol+U single point (22 atoms, 150 k-points, spin-polarised): 17 s on 16 vCPUs (Intel Xeon).", "PBEsol+U relaxation (22 atoms, 36 k-points, spin-polarised, 6 steps): 21 s on 16 vCPUs (AMD EPYC).", "PBEsol+U single point with band energies, 2 runs (22 atoms, 150 k-points, spin-polarised): 20 s (bands at 10 k-points) and 38 s (bands at 96 k-points) on 16 vCPUs.", "PBEsol+U DFPT permittivity and Born charges with their ground state (22 atoms, 36 k-points, further k-points of its own for the field's response, spin-polarised): 55 s on 16 vCPUs (Intel Xeon).", "phono3py and FourPhonon, phonon Boltzmann transport with three-phonon scattering and randomly sampled four-phonon processes, after a fit of force constants to given forces (11 atoms, 729 three-phonon q-points): 3.0 min on 16 vCPUs (AMD EPYC).", "Together these used 8.2 vCPU-hours."]}}